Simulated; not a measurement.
{"formula": "LiNbO3", "space_group": "R3c", "property": "a dopant's or impurity's charge states, levels and formation energy", "of": {"defect": "P on O's site"}, "series": ["Guests on O's site in LiNbO3 (R3c)", "P on O's site in different crystals"], "results": {"r²SCAN": {"method": {"name": "r²SCAN supercell at one k-point, searched from several starting structures in PBEsol, with more supplied afterwards, corrected for its size, and set against HSE06's band edges, with the energies of the states that are stable or nearly so from a larger supercell of 190 atoms", "program": "VASP 6.6.1 for the supercells and the alignment of the band edges, and our DFT code for the host's permittivities, gap in HSE06 and competing phases, with our own scripts for the search, the relaxations and the size correction", "known_error": "As it's run here, 23 levels of single acceptors were 0.20 eV from measured ones on average, or 48% of their mean depth, and mostly too deep. It gave no value for 1 more, which may be the harder ones. The tests of the method as it's run here weren't blind: the calculation, and our rules for which values count, were refined after results on those cases had been seen, though nothing was fitted to them. With earlier builds and no larger supercell, a blind test missed our pass mark on 15 acceptors, whose depths were 0.20 eV from measured ones on average (75% of the mean depth), and mostly too large. Formation energies were checked only for 8 interstitial 3d metals in Si, and were 0.43 eV (16%) from measured ones on average, and mostly too low.", "formation_energies": "They are VASP's, all lowered by 0.33 eV, which is our DFT code's difference from it on single points at a charge of +7, each with its own elements. That is because VASP's PAW files here are lighter. The codes' difference can change with the guest's valence and bonds, so at another charge most of that shift may not apply."}, "values": {"host_band_gap_in_HSE06_eV": 5.03, "stable_charges": [7, 5, 3, -1], "further_charges_may_be_stable": true, "transition_levels": [{"charges": "+7/+5", "above_valence_band_eV": 3.0, "below_conduction_band_eV": 2.03}, {"charges": "+5/+3", "above_valence_band_eV": 3.02, "below_conduction_band_eV": 2.01}, {"charges": "+3/-1", "above_valence_band_eV": 3.98, "below_conduction_band_eV": 1.05}], "formation_energy_with_fermi_level_at_valence_band_top_eV": {"+7": -19.99, "+5": -13.98, "+4": -10.94, "+3": -7.93, "0": 4.36, "-1": 7.99}, "formation_energy_with_fermi_level_in_mid_gap_eV": null, "growth_for_these_energies": {"favours_the_defect": "most", "chemical_potentials_from_elements_at_0_K_eV": {"P": -0.66, "O": -3.46}, "in_equilibrium_with": ["solid NbP from the Materials Project", "solid Li₃PO₄ from the Materials Project", "solid LiNb₃O₈ from the Materials Project"]}}, "bader_charges": {"method": "Bader's partition of r²SCAN's density in our DFT code, on VASP's structures and spins, in units of e. They are usually much smaller than formal charges.", "by_the_cell's_charge": {"+7": {"guest": 3.89, "atom_that_it_replaces": -1.26, "nearest_neighbours": [{"element": "O", "count": 4, "in_the_perfect_crystal": -1.26}]}, "+5": {"guest": 2.2, "atom_that_it_replaces": -1.26, "nearest_neighbours": [{"element": "O", "count": 2, "mean_charge": -1.47, "in_the_perfect_crystal": -1.26}]}, "+3": {"guest": 1.37, "atom_that_it_replaces": -1.26, "nearest_neighbours": [{"element": "O", "count": 2, "mean_charge": -1.45, "in_the_perfect_crystal": -1.26}]}, "−1": {"guest": -1.01, "atom_that_it_replaces": -1.26, "nearest_neighbours": [{"element": "Li", "count": 2, "mean_charge": 0.89, "in_the_perfect_crystal": 0.91}, {"element": "Nb", "count": 2, "mean_charge": 2.53, "in_the_perfect_crystal": 2.87}]}}}, "second_code": {"method": "Our DFT code repeated the stable states in r²SCAN as single points on VASP's structures and spins, with its own PAW files and its own energies of the elements. It then searched each for a lower electronic state, with the spin free and the atoms held. The structures, the band edges, any change in a larger supercell and any hydrogen-like estimate are taken from the first calculation, so those aren't checked.", "levels_above_valence_band": {"(+5/+3)": {"VASP_eV": 3.02, "dft_eV": 3.13, "difference_as_percent_of_the_gap": 2.2}, "(+3/−1)": {"VASP_eV": 3.98, "dft_eV": 4.0, "difference_as_percent_of_the_gap": 0.4}}, "search_by_charge": {"+7": "It found no state more than 0.05 eV lower.", "+5": "It found no state more than 0.05 eV lower.", "+3": "It found no state more than 0.05 eV lower.", "−1": "It found no state more than 0.05 eV lower."}}, "g0w0": {"method": "Our DFT code ran G₀W₀ from r²SCAN, without spin–orbit coupling, on the host's own cell, with a k-mesh of 3×3×3, and on the defect's closed shells, with the supercell's 80 sites and one k-point. A closed shell's quasiparticle gives the level with the atoms held, and our own code corrects that for the cell's size, taking its charge as a point. VASP's energy of the relaxation that follows is added where an electron leaves, and subtracted where one arrives. A level that takes several electrons at once is the mean of its steps. These levels weren't converged in the cell's size or checked against measurements, and a d or f level can depend strongly on the functional from which G₀W₀ starts.", "host's_gap_eV": 5.3, "levels": {"(+5/+3)": {"r²SCAN's_level_as_percent_of_HSE06's_gap": 60, "G₀W₀'s_level_above_its_valence_band_eV": 3.15, "as_percent_of_its_gap": 59, "steps": [{"from_charge": 5, "to_charge": 4, "G₀W₀'s_level_with_the_atoms_held_eV": 4.21, "change_in_a_larger_supercell_eV": -0.17}, {"from_charge": 3, "to_charge": 4, "G₀W₀'s_level_with_the_atoms_held_eV": 2.17, "change_in_a_larger_supercell_eV": -0.12}]}}}}, "HSE06": {"method": {"name": "HSE06 supercell at one k-point, with the atoms relaxed from where r²SCAN left them after a search in PBEsol, and from the structures that were supplied afterwards, and corrected for its size, with r²SCAN's changes of energy in a larger supercell of 190 atoms", "program": "Our DFT code, after the semilocal runs in VASP 6.6.1, with our own scripts for the search, the relaxations and the size correction", "known_error": "As it's run here, 22 levels of single acceptors were 0.12 eV from measured ones on average, or 29% of their mean depth. It gave no value for 2 more, which may be the harder ones. The tests of the method as it's run here weren't blind: the calculation, and our rules for which values count, were refined after results on those cases had been seen, though nothing was fitted to them."}, "values": {"host_band_gap_eV": 5.13, "stable_charges": null, "transition_levels": [{"charges": "+7/+3", "above_valence_band_eV": null, "below_conduction_band_eV": null}, {"charges": "+3/-1", "above_valence_band_eV": 4.08, "below_conduction_band_eV": 1.05}]}}, "DD-RSH-CAM": {"method": {"name": "DD-RSH-CAM supercell at one k-point, with the atoms relaxed from where r²SCAN left them after a search in PBEsol, and from the structures that were supplied afterwards, and corrected for its size, with r²SCAN's changes of energy in a larger supercell of 190 atoms", "program": "Our DFT code, after the semilocal runs in VASP 6.6.1, with our own scripts for the search, the relaxations and the size correction", "known_error": "As it's run here, 20 levels of single acceptors were 0.53 eV from measured ones on average, or 122% of their mean depth, and mostly too deep. We count that as a miss. It gave no value for 4 more, which may be the harder ones. The tests of the method as it's run here weren't blind: the calculation, and our rules for which values count, were refined after results on those cases had been seen, though nothing was fitted to them."}, "values": {"host_band_gap_eV": 6.19, "stable_charges": null, "transition_levels": [{"charges": "+7/+3", "above_valence_band_eV": null, "below_conduction_band_eV": null}, {"charges": "+3/-1", "above_valence_band_eV": 4.84, "below_conduction_band_eV": 1.35}]}}}, "explaining_quantities": {"about": "These are for the first supercell, and the charges that came out stable, except those whose energy is only an estimate. Each functional relaxes from the last one's structure, and stops once it's predicted to gain under 8 meV more (16 in r²SCAN, after its first step), so distances may be a few hundredths of an Å off its own minimum, or still the last one's. One k-point can split bonds that should be equal, by as much as 6% for a soft centre in a narrow gap, and so a splitting of that size doesn't show a real distortion. A guest's move off its site may be false too. Orbitals are Kohn–Sham ones at the supercell's one k-point, which misses the band edges, and count from that functional's own valence-band top with no correction for the cell's charge, so they aren't transition levels. The nearest atoms needn't all be bonded.", "host_band_edges_on_r²SCAN's_structure_with_the_mean_potentials_aligned": {"r²SCAN": {"valence_band_top_eV": 0.0, "conduction_band_bottom_eV": 3.94}, "HSE06": {"valence_band_top_eV": -0.71, "conduction_band_bottom_eV": 4.32}}, "host_static_permittivity_in_r²SCAN_principal_values": [24.3, 39.6, 39.6], "r²SCAN": {"moments_and_shares": "within VASP's atomic spheres", "nearest_atoms_of_the_replaced_atom_Å": {"Nb": [1.9, 2.14], "Li": [2.03, 2.23]}, "by_charge": {"+7": {"nearest_atoms_Å": {"O": [1.56]}, "guest_off_its_site_Å": 2.12, "largest_move_of_a_host_atom_Å": 2.62, "the_cell's_moment_μB": 0, "highest_filled_orbital": {"eV": 0.1, "percent_on_the_guest": 0}, "lowest_empty_orbital": {"eV": 3.71, "percent_on_the_guest": 0}}, "+5": {"nearest_atoms_Å": {"O": [2.84], "Li": [2.8]}, "guest_off_its_site_Å": 1.42, "largest_move_of_a_host_atom_Å": 1.73, "the_cell's_moment_μB": 0, "highest_filled_orbital": {"eV": 0.01, "percent_on_the_guest": 0}, "lowest_empty_orbital": {"eV": 3.34, "percent_on_the_guest": 14}}, "+3": {"nearest_atoms_Å": {"O": [2.68], "Nb": [2.57]}, "guest_off_its_site_Å": 1.4, "largest_move_of_a_host_atom_Å": 1.45, "the_cell's_moment_μB": 0, "highest_filled_orbital": {"eV": 2.19, "percent_on_the_guest": 21}, "lowest_empty_orbital": {"eV": 3.58, "percent_on_the_guest": 1}}, "-1": {"nearest_atoms_Å": {"Nb": [2.22, 2.34], "Li": [2.26, 2.44]}, "guest_off_its_site_Å": 0.35, "largest_move_of_a_host_atom_Å": 0.5, "the_cell's_moment_μB": 0, "highest_filled_orbital": {"eV": 2.24, "percent_on_the_guest": 34}, "lowest_empty_orbital": {"eV": 3.88, "percent_on_the_guest": 0}}}}, "HSE06": {"moments_and_shares": "Hirshfeld's and Voronoi's, in our DFT code", "nearest_atoms_of_the_replaced_atom_Å": {"Nb": [1.86, 2.14], "Li": [2.06, 2.25]}, "by_charge": {"+7": {"is_settled": false, "nearest_atoms_Å": {"O": [1.55]}, "guest_off_its_site_Å": 2.19, "largest_move_of_a_host_atom_Å": 2.61, "the_cell's_moment_μB": 0, "highest_filled_orbital": {"eV": 0.1, "percent_on_the_guest": 0}, "lowest_empty_orbital": {"eV": 5.03, "percent_on_the_guest": 0}}, "+3": {"is_settled": false, "nearest_atoms_Å": {"O": [2.69], "Nb": [2.56]}, "guest_off_its_site_Å": 1.4, "largest_move_of_a_host_atom_Å": 1.44, "the_cell's_moment_μB": 0, "highest_filled_orbital": {"eV": 2.64, "percent_on_the_guest": 35}, "lowest_empty_orbital": {"eV": 4.85, "percent_on_the_guest": 1}}, "-1": {"is_settled": false, "nearest_atoms_Å": {"Nb": [2.23, 2.36], "Li": [2.26, 2.44]}, "guest_off_its_site_Å": 0.38, "largest_move_of_a_host_atom_Å": 0.5, "the_cell's_moment_μB": 0, "highest_filled_orbital": {"eV": 2.82, "percent_on_the_guest": 46}, "lowest_empty_orbital": {"eV": 5.19, "percent_on_the_guest": 1}}}}, "DD-RSH-CAM": {"moments_and_shares": "Hirshfeld's and Voronoi's, in our DFT code", "nearest_atoms_of_the_replaced_atom_Å": {"Nb": [1.85, 2.13], "Li": [2.08, 2.25]}, "by_charge": {"+7": {"is_settled": false, "guest_off_its_site_Å": 2.22, "largest_move_of_a_host_atom_Å": 2.61, "the_cell's_moment_μB": 0, "highest_filled_orbital": {"eV": 0.09, "percent_on_the_guest": 0}, "lowest_empty_orbital": {"eV": 6.09, "percent_on_the_guest": 0}}, "+3": {"is_settled": false, "nearest_atoms_Å": {"O": [2.72], "Nb": [2.56]}, "guest_off_its_site_Å": 1.42, "largest_move_of_a_host_atom_Å": 1.44, "the_cell's_moment_μB": 0, "highest_filled_orbital": {"eV": 3.08, "percent_on_the_guest": 36}, "lowest_empty_orbital": {"eV": 5.92, "percent_on_the_guest": 1}}, "-1": {"is_settled": false, "nearest_atoms_Å": {"Nb": [2.25, 2.38], "Li": [2.26, 2.44]}, "guest_off_its_site_Å": 0.4, "largest_move_of_a_host_atom_Å": 0.51, "the_cell's_moment_μB": 0, "highest_filled_orbital": {"eV": 3.26, "percent_on_the_guest": 49}, "lowest_empty_orbital": {"eV": 6.25, "percent_on_the_guest": 1}}}}}, "structure": {"host": {"relaxed_in": "r²SCAN", "relaxed_by": "our DFT code", "cell": {"a": 5.138, "c": 13.884}, "sites": [["Li", "6a", 0, 0, 0], ["Nb", "6a", 0, 0, 0.2181], ["O", "18b", 0.0448, 0.3435, 0.2812]], "starting_structure": "a measured one from the Crystallography Open Database"}, "defect_in_r²SCAN": {"supercell_vectors_Å": [[-5.138, -8.899, 0.0], [-10.275, 0.0, 0.0], [-5.138, -2.966, -9.256]], "the_16_nearest_atoms_from_the_guest_by_charge_Å": {"+7": [["O", 1.19, 0.51, 0.83], ["O", -1.0, -0.76, 0.89], ["O", 0.59, -0.9, -1.11], ["O", -0.73, 1.09, -0.84], ["Li", -0.34, 0.77, 2.3], ["Li", -0.31, -2.61, -0.5], ["Nb", -0.25, 0.49, -2.75], ["Nb", 2.62, -1.17, 0.24], ["O", 1.39, -2.22, 1.22], ["O", -1.27, 2.26, 1.33], ["Li", 2.45, 2.06, -0.27], ["Nb", -3.1, -1.09, 0.3], ["O", -2.17, -2.32, -1.07], ["O", 3.22, 0.36, -1.03], ["Li", -2.78, 2.09, -0.24], ["O", 0.41, -0.82, 3.48]], "+5": [["O", 1.49, 0.26, -0.01], ["O", -0.76, 1.32, -0.06], ["Li", 0.03, 0.19, -2.79], ["O", 0.9, -1.49, -2.25], ["O", 1.0, -1.22, 2.43], ["Li", 2.51, -1.29, 0.84], ["O", -1.87, 0.2, -2.27], ["O", -1.71, -0.02, 2.42], ["O", 0.7, 1.74, 2.45], ["O", 1.02, 1.8, -2.29], ["Li", -2.66, -1.28, 0.94], ["Li", 0.02, 3.04, 0.8], ["Nb", 0.17, -3.03, -1.06], ["Nb", -0.02, 0.16, 3.22], ["Nb", -2.72, 1.63, -0.94], ["Nb", 2.64, 1.83, -0.94]], "+3": [["O", 1.53, 0.33, -0.38], ["O", -0.8, 1.33, -0.45], ["Nb", 0.02, 0.21, 2.56], ["O", 1.09, -1.3, 2.08], ["O", -1.83, 0.07, 2.06], ["Li", 0.02, 0.26, -2.8], ["Li", 2.56, -1.22, 0.49], ["O", 0.78, 1.88, 2.05], ["Li", -2.66, -1.22, 0.56], ["Li", 0.04, 3.06, 0.42], ["Nb", 0.14, -2.82, -1.34], ["O", 0.95, -1.41, -2.67], ["O", -1.91, 0.28, -2.69], ["O", 1.69, -2.86, -0.28], ["Nb", -2.62, 1.7, -1.25], ["Nb", 2.6, 1.78, -1.24]], "-1": [["Nb", 1.08, -1.74, -0.86], ["Li", -2.03, -0.2, 0.97], ["Nb", 1.0, 1.39, 1.59], ["Li", 1.13, 1.32, -1.71], ["O", -0.86, 1.43, -2.24], ["O", -0.55, -1.56, -2.36], ["O", 0.11, 2.88, 0.2], ["O", -0.62, 1.29, 2.58], ["O", -0.92, -1.52, 2.4], ["O", 1.96, -0.34, -2.29], ["O", 2.62, 1.53, 0.14], ["O", -2.62, 1.54, 0.12], ["O", 0.0, -3.06, 0.06], ["O", -2.5, -1.82, 0.09], ["O", 2.03, 0.03, 2.45], ["O", 2.75, -1.78, 0.08]]}}}, "notes": {"on all the methods": ["Charges from +7 to −1 were calculated, in a supercell of 80 atoms whose images lie 10.3 Å apart. There, at one mean-value k-point, away from Γ, VASP relaxed 178 defect structures with PBEsol, and then, with r²SCAN, the best at each charge that the defect held. A relaxation stops, often at its first step in the second functional, once it is predicted to gain under 4 meV more in the first or 8 meV in the second (16 after its first step), and that gain is counted. One that runs out of steps may have up to 50 meV left. The size correction (after Kumagai and Oba) uses a static permittivity of 24 to 40 by axis. Of the structures in PBEsol, 68 began from random distortions, at charges of +5, +4, +3, +2, +1, 0 and −1. Where PBEsol left other forms near the best there, the lowest few were relaxed in r²SCAN too. Last, eleven in PBEsol began from the best structure of a nearby charge. That stage, with its finds carried to nearby charges, lowered the first supercell's own state by 0.42 eV at +5, 1.08 eV at +4, 1.05 eV at +3, 0.50 eV at +2 and 0.16 eV at 0. After all that, one more structure was supplied, since earlier runs suggested a lower state or a further stable charge. At +7 there was one that this study's own search had found and set aside, since atoms that it pushes outwards end in the far half of the first supercell. That one was relaxed in r²SCAN in the first supercell and, if it was sound there, in the larger one, which decides. At +7 it gave the only state that the defect holds by itself in r²SCAN. A form that had been set aside was also relaxed in PBEsol at any nearby charges that the defect held, and was supplied there only if it then seemed likely to win. At +7 one O that has left its site ends 3.2 Å from the defect's centre in the first supercell. Such a form may be two defects that would part further in a crystal, and the size correction takes its charge as one point, so its energy is less sure than usual.", "At a charge of +7 it has moved so far that it is really an interstitial beside a vacancy.", "Only the nearest neighbours are listed, so longer bonds may be left out.", "Every value leaves out spin–orbit coupling, which in r²SCAN narrows the host's gap by 0.04 eV (1%).", "The host was relaxed with its symmetry kept. On a coarser k-mesh that both codes took, VASP's gap with the supercell's PAW files differs from our DFT code's in HSE06 by −0.108 eV (−2.2%), and in DD-RSH-CAM by −0.125 eV (−2.1%). The conduction-band bottom is set by our DFT code's gap, so depths below it from VASP's cells would change by as much against VASP's own.", "DD-RSH-CAM's share of exact exchange comes from the electronic permittivity in r²SCAN, and wasn't made self-consistent. Fitted to the screening in the random-phase approximation on r²SCAN's bands, its inverse range is 1.40 Å⁻¹.", "The search can still miss a lower structure. In 91 settled defects of a random sample, twelve further random starting structures at each charge that they held lowered the least energy at some Fermi level by over 0.1 eV in 11, in r²SCAN's first supercell. The median of those falls was 0.4 eV (17% of the gap), and the largest 1.9 eV. Counting unstable charges too, 27 of 424 states fell by over 0.1 eV. This record's values include no such further random structures.", "At a charge of +5 and 0, the stage with random starts replaced the search's earlier state, for a gain of under 0.5 eV. That earlier state didn't go on to any larger supercell or hybrid, where it could be the lower. ", "To scale any error here, 0.1 eV is 2% of this crystal's gap in HSE06. The tests and other runs of ours that the methods' notes cite mostly used earlier builds of the programs."], "on r²SCAN": ["Aligned by the mean electrostatic potential, HSE06's valence-band top lies 0.71 eV below r²SCAN's, and its conduction-band bottom 0.38 eV above r²SCAN's, whose gap is 3.94 eV with the supercell's settings. Unless it is said below, a deep level stays put while those edges move, so its depth changes by that edge's shift.", "With r²SCAN, VASP also relaxed the states that are stable or nearly so in a larger supercell, of 190 atoms whose images lie 13.7 Å apart, and corrected them likewise. That changed their energies by +1.02 eV at +7, +0.28 eV at +5, +0.12 eV at +4, 0.00 eV at +3, −0.06 eV at +2, −0.02 eV at +1, −0.01 eV at 0 and −0.09 eV at −1. The results include those changes, while the structures and the relaxation that follows a capture are the first cell's. Any other charge takes the change of the nearest one that was repeated. Counting from the valence-band top, the first cell alone gave (+7/+3) unsettled at 3.27 eV; (+3/−1) at 4.00 eV. A still larger cell might move (+5/+3) and the formation energy by up to as much again, either way.", "The level (+7/+5) is where those two charges cross, but the charge +6 may be stable between them, since its electron might trap itself in so polar a crystal, and no distortion that would trap it was calculated. The charge of +5 may not be stable at all, since the state at a charge of +6 may lie lower. The level (+5/+3) takes more than one electron at once, but there the charge +4 lies 0.02 eV higher, so near that a negative U isn't shown. The level (+3/−1) takes more than one electron at once (negative U), and there the charge +2 lies 0.41 eV higher, +1 lies 0.21 eV higher and 0 lies 0.35 eV higher.", "At a charge of −1, it has 2 Nb at 2.22 to 2.34 Å and 2 Li at 2.26 to 2.44 Å, where O had 2 Nb at 1.88 to 2.14 Å and 2 Li at 2.05 to 2.24 Å, and lies 0.3 Å off the site.", "At a charge of +1 it or the atoms near it can rearrange, but the best such structure that was found misses being stable by 0.21 eV where it comes nearest: it has 1 O at 1.70 Å and 1 Li at 2.40 Å, where O had 2 Nb at 1.88 to 2.14 Å and 2 Li at 2.05 to 2.24 Å (of which 1 Li is now 2.28 Å away and 2 Nb are now 2.42 to 2.56 Å away), and lies 0.7 Å off the site, and one O atom has moved 0.7 Å towards the defect's site.", "Of that relaxation, 0.33 eV is the correction for the cell's size, mostly for the ions' polarisation beyond it. The motion and its forces are only those within the cell. Any error in HSE06's gap passes into these energies. So this capture's relaxation probably includes a step from one well to another, which one pair of parabolas doesn't describe, and no phonon energy, Huang–Rhys factor, barrier or width is given. That isn't among the levels above, since the state at a charge of 0 misses being stable by 0.35 eV where it comes nearest. In that state, with one unpaired electron and 43% of the atoms' spin on one Nb, it has 1 O at 1.72 Å and 1 Li at 2.37 Å, where O had 2 Nb at 1.88 to 2.14 Å and 2 Li at 2.05 to 2.24 Å (of which 1 Li is now 2.28 Å away and 2 Nb are now 2.41 to 2.47 Å away), and lies 0.6 Å off the site, and one O atom has moved 0.7 Å towards the defect's site. The hole is taken from its band's edge, though by this method it first traps itself in this crystal, by 0.74 eV, which would lower the zero-phonon line by as much. In our tests of an earlier version of this method in GaN, emission peaks were 0.15 to 0.9 eV too low, or 4 to 26% of its gap.", "At a charge of +7 the correction for the cell's size is 2.6 eV. It takes the charge as a point, and hasn't been tested here at so high a charge, so what rests on that state is less sure than usual. The study stops at a charge of +7, though the defect may have more electrons to lose. So a level may be missing, and the formation energy too high where the Fermi level is low.", "These further numbers aren't settled. With a calculated band mass of 1.1 free-electron masses, a hydrogen-like model would bind the electron at a charge of +6 by roughly 0.65 eV, though it doesn't hold for so tight an orbit.", "These numbers aren't settled, and are only for information. With the Fermi level at the valence-band top, the formation energy came out at −3.54 eV at a charge of +2. In mid-gap the formation energy came out at −2.38 eV.", "O₂ is taken as no richer than at 1000 K and 1 bar, and all else is at 0 K. With the Fermi level less than 2.86 eV above the valence-band top its energy is below zero, so it would form until it had pushed the Fermi level back.", "The size correction reaches 2.6 eV in the first supercell, so the energy at a charge of +7 is less sure. In such a compound of Nb, HSE06's gap may be too wide as well as too narrow, and the levels' depths err with it. The edges' error also passes into the formation energies of charged states, and of those with a shallow or localised carrier.", "The chemical potentials rest on energies at 0 K in r²SCAN, by our DFT code, of the elements, the host and any competing phases, each relaxed within its symmetry and searched for lower magnetic states in small cells. Those phases were picked from lists of known and predicted crystals by earlier calculations and learned potentials' estimates, so one may have been missed. Unmeasured cells that seem to be only the host with a little of the guest weren't counted."], "on HSE06": ["Our DFT code then relaxed the perfect cell and nine of the defect's structures in HSE06, on the same lattice. The perfect cell's atoms moved by up to 0.06 Å, which gained 0.96 eV, and the defect's structures were given the same moves beforehand. The valence-band top and the gap of 5.13 eV are HSE06's by our DFT code for the crystal's own cell, whose atoms were relaxed likewise, but on a k-mesh and with its symmetry kept. That widened the gap by 0.10 eV.", "At each structure's end our DFT code searched for a lower electronic state, with the net spin free. The atoms were held in that search, so it can miss a state that is lower only once they have moved. For the states that count it found none more than 0.03 eV lower.", "Last, this hybrid relaxed the defect straight from each supplied structure. At +7 that gave the state that counts, whose gain on relaxing is from there.", "With r²SCAN, VASP also relaxed the states that are stable or nearly so in a larger supercell, of 190 atoms whose images lie 13.7 Å apart, and corrected them likewise. That changed their energies by +1.02 eV at +7, +0.28 eV at +5, +0.12 eV at +4, 0.00 eV at +3, −0.06 eV at +2, −0.02 eV at +1, −0.01 eV at 0 and −0.09 eV at −1. HSE06 wasn't run in that cell, and its energies at those charges are given the same changes. A still larger cell might move a level by up to as much again, either way. Any other charge takes the change of the nearest one that was repeated.", "As the Fermi level rises through the gap, the defect's charge seems to go from +7 to +3, then −1. (+7/+3) isn't settled: at a charge of +6, its electron might trap itself in so polar a crystal, and no distortion that would trap it was calculated. Whatever that state's energy, the charges +7 and +5 cross 3.35 eV above the valence-band top and 1.78 eV below the conduction-band bottom. The charge of +3 may not be stable at all, since the state at a charge of +6 may lie lower. (+3/−1) lies 4.08 eV above the valence-band top and 1.05 eV below the conduction-band bottom. It takes more than one electron at once (negative U), and there the charge +2 lies 0.22 eV higher, +1 lies 0.10 eV higher and 0 lies 0.35 eV higher.", "Counting from the valence-band top, the study from r²SCAN's energies, in HSE06's gap of 5.03 eV on r²SCAN's structure, has (+7/+5) unsettled at 3.00 eV; (+5/+3) at 3.02 eV; (+3/−1) at 3.98 eV.", "At a charge of −1, it has 2 Nb at 2.23 to 2.36 Å and 2 Li at 2.26 to 2.44 Å, where O had 2 Nb at 1.84 to 2.14 Å and 2 Li at 2.09 to 2.26 Å, and lies 0.4 Å off the site.", "At a charge of +1 it can rearrange, but the best such structure that was found misses being stable by 0.10 eV where it comes nearest: it has 1 O at 1.70 Å and 1 Li at 2.28 Å, where O had 2 Nb at 1.84 to 2.14 Å and 1 Li at 2.09 Å (of which 2 Nb are now 2.43 to 2.58 Å away), and lies 0.7 Å off the site, and one O atom has moved 0.7 Å towards the defect's site.", "The defect's own relaxation in HSE06 gained 0.30 eV at +7, 0.24 eV at +5, 0.19 eV at +4, 0.16 eV at +3, 0.17 eV at +2, 0.09 eV at +1, 0.07 eV at 0 and 0.07 eV at −1.", "The following capture's numbers are only for information, and aren't settled, since one of its two states isn't counted as stable. At a charge of −1 the defect can capture a hole from the valence-band top, which frees 3.74 eV. The atoms then move, by 4.8 amu^½ Å in mass-weighted distance, and give 1.11 eV to phonons, so the emission peaks at 2.63 eV. Of that relaxation, 0.35 eV is the correction for the cell's size, mostly for the ions' polarisation beyond it. The motion and its forces are only those within the cell. Any error in HSE06's gap passes into these energies. So this capture's relaxation probably includes a step from one well to another, which one pair of parabolas doesn't describe, and no phonon energy, Huang–Rhys factor, barrier or width is given. This capture is at the level (0/−1), 3.74 eV above the valence-band top and 1.39 eV below the conduction-band bottom. That isn't among the levels above, since the state at a charge of 0 misses being stable by 0.35 eV where it comes nearest. In that state, with one unpaired electron and 68% of the atoms' spin on one Nb, it has 1 O at 1.70 Å and 1 Li at 2.28 Å, where O had 2 Nb at 1.84 to 2.14 Å and 1 Li at 2.09 Å (of which 2 Nb are now 2.43 to 2.53 Å away), and lies 0.7 Å off the site, and one O atom has moved 0.8 Å towards the defect's site.", "At a charge of +7 the correction for the cell's size is 1.2 eV. It takes the charge as a point, and hasn't been tested here at so high a charge, so what rests on that state is less sure than usual. The study stops at a charge of +7, though the defect may have more electrons to lose. So a level may be missing where the Fermi level is low.", "These further numbers aren't settled. By HSE06's own states, at +7, +5, +4, +3, +2, +1, 0 and −1, (+7/+3) lies 1.86 eV below the conduction-band bottom.", "In such a compound of Nb, HSE06's gap may be too wide as well as too narrow, and the levels' depths err with it."], "on DD-RSH-CAM": ["Our DFT code then relaxed the perfect cell and nine of the defect's structures in DD-RSH-CAM, on the same lattice. The perfect cell's atoms moved by up to 0.08 Å, which gained 1.75 eV, and the defect's structures were given the same moves beforehand. The valence-band top and the gap of 6.19 eV are DD-RSH-CAM's by our DFT code for the crystal's own cell, whose atoms were relaxed likewise, but on a k-mesh and with its symmetry kept. That widened the gap by 0.16 eV. DD-RSH-CAM's share of exact exchange falls from 100% at short range to 20% at long range, which is the inverse of the crystal's electronic permittivity, and is half way between at 0.3 Å. Where a band edge is made of d levels whose shell isn't full, DD-RSH-CAM's gap can be far too wide: by 1 to 3 eV in the monoxides from MnO to NiO (Liu et al., 2020, J. Phys.: Condens. Matter 32, 015502). In our tests it is 0.7 eV too wide in TiO₂, whose shell is empty, and in LiCoO₂, whose cobalt has no moment, it is 6.5 eV where HSE06 gives 4.2.", "At each structure's end our DFT code searched for a lower electronic state, with the net spin free. The atoms were held in that search, so it can miss a state that is lower only once they have moved. For the states that count it found none more than 0.03 eV lower.", "Last, this hybrid relaxed the defect straight from each supplied structure. At +7 that gave the state that counts, whose gain on relaxing is from there.", "With r²SCAN, VASP also relaxed the states that are stable or nearly so in a larger supercell, of 190 atoms whose images lie 13.7 Å apart, and corrected them likewise. That changed their energies by +1.02 eV at +7, +0.28 eV at +5, +0.12 eV at +4, 0.00 eV at +3, −0.06 eV at +2, −0.02 eV at +1, −0.01 eV at 0 and −0.09 eV at −1. DD-RSH-CAM wasn't run in that cell, and its energies at those charges are given the same changes. A still larger cell might move a level by up to as much again, either way. Any other charge takes the change of the nearest one that was repeated.", "As the Fermi level rises through the gap, the defect's charge seems to go from +7 to +3, then −1. (+7/+3) isn't settled: at a charge of +6, its electron might trap itself in so polar a crystal, and no distortion that would trap it was calculated. Whatever that state's energy, the charges +7 and +5 cross 4.28 eV above the valence-band top and 1.92 eV below the conduction-band bottom. The charge of +3 may not be stable at all, since the state at a charge of +6 may lie lower. (+3/−1) lies 4.84 eV above the valence-band top and 1.35 eV below the conduction-band bottom. It takes more than one electron at once (negative U), and there the charge +2 lies 0.02 eV higher, +1 lies 0.14 eV higher and 0 lies 0.25 eV higher.", "Counting from the valence-band top, the study from r²SCAN's energies, in HSE06's gap of 5.0 eV, has (+7/+5) unsettled at 3.00 eV; (+5/+3) at 3.02 eV; (+3/−1) at 3.98 eV. That puts (+5/+3) 2.01 eV and (+3/−1) 1.05 eV below HSE06's conduction-band bottom.", "At a charge of −1, it has 2 Nb at 2.25 to 2.38 Å and 2 Li at 2.26 to 2.44 Å, where O had 2 Nb at 1.83 to 2.13 Å and 2 Li at 2.10 to 2.27 Å, and lies 0.4 Å off the site. At a charge of +3, it has 2 O at 1.60 Å, where O had 2 Nb at 1.83 to 2.13 Å and 1 Li at 2.10 Å (of which 1 Li is now 3.03 Å away and 2 Nb are now 2.56 to 3.20 Å away), and lies 1.4 Å off the site, and one Nb atom has moved 1.4 Å away from the defect's site.", "At a charge of +1 it can rearrange, but the best such structure that was found misses being stable by 0.14 eV where it comes nearest: it has 1 O at 1.67 Å and 1 Li at 2.28 Å, where O had 2 Nb at 1.83 to 2.13 Å and 1 Li at 2.10 Å (of which 2 Nb are now 2.46 to 2.60 Å away), and lies 0.8 Å off the site, and one O atom has moved 0.7 Å towards the defect's site.", "The defect's own relaxation in DD-RSH-CAM gained 0.62 eV at +7, 0.46 eV at +5, 0.38 eV at +4, 0.30 eV at +3, 0.50 eV at +2, 0.19 eV at +1, 0.18 eV at 0 and 0.14 eV at −1.", "The following capture's numbers are only for information, and aren't settled, since one of its two states isn't counted as stable. At a charge of −1 the defect can capture a hole from the valence-band top, which frees 4.59 eV. The atoms then move, by 5.0 amu^½ Å in mass-weighted distance, and give 1.24 eV to phonons, so the emission peaks at 3.35 eV. Of that relaxation, 0.36 eV is the correction for the cell's size, mostly for the ions' polarisation beyond it. The motion and its forces are only those within the cell. Any error in DD-RSH-CAM's gap passes into these energies. So this capture's relaxation probably includes a step from one well to another, which one pair of parabolas doesn't describe, and no phonon energy, Huang–Rhys factor, barrier or width is given. This capture is at the level (0/−1), 4.59 eV above the valence-band top and 1.60 eV below the conduction-band bottom. That isn't among the levels above, since the state at a charge of 0 misses being stable by 0.25 eV where it comes nearest. In that state, with one unpaired electron and 73% of the atoms' spin on one Nb, it has 1 O at 1.68 Å and 1 Li at 2.29 Å, where O had 2 Nb at 1.83 to 2.13 Å and 1 Li at 2.10 Å (of which 2 Nb are now 2.44 to 2.54 Å away), and lies 0.7 Å off the site, and one O atom has moved 0.8 Å towards the defect's site.", "At a charge of +7 the correction for the cell's size is 1.2 eV. It takes the charge as a point, and hasn't been tested here at so high a charge, so what rests on that state is less sure than usual. The study stops at a charge of +7, though the defect may have more electrons to lose. So a level may be missing where the Fermi level is low.", "These further numbers aren't settled. By DD-RSH-CAM's own states, at +7, +5, +4, +3, +2, +1, 0 and −1, (+7/+3) lies 2.09 eV below the conduction-band bottom."]}, "run_times": ["HSE06 single point, with a search for lower states, in our DFT code, 2 runs (80 atoms): 359 to 1,037 s each on 8 vCPUs (AMD EPYC, Intel Xeon).", "HSE06 relaxation, with a search for lower states, in our DFT code, 10 runs (80 atoms): 281 to 4,286 s each on 8 vCPUs (AMD EPYC, Intel Xeon).", "HSE06 band edges of the host in our DFT code (10 atoms): 14 s on 16 vCPUs (AMD EPYC).", "HSE06 relaxation of the host's own cell in our DFT code (10 atoms): 31 s on 8 vCPUs (AMD EPYC).", "HSE06 band edges of the host in our DFT code (10 atoms): 104 s on 8 vCPUs (Intel Xeon).", "DD-RSH-CAM single point, with a search for lower states, in our DFT code, 2 runs (80 atoms): 384 to 787 s each on 8 vCPUs (AMD EPYC).", "DD-RSH-CAM relaxation, with a search for lower states, in our DFT code, 10 runs (80 atoms): 386 to 5,134 s each on 8 vCPUs (AMD EPYC, Intel Xeon).", "DD-RSH-CAM band edges of the host in our DFT code (10 atoms): 30 s on 16 vCPUs (AMD EPYC).", "DD-RSH-CAM relaxation of the host's own cell in our DFT code (10 atoms): 57 s on 8 vCPUs (AMD EPYC).", "DD-RSH-CAM band edges of the host in our DFT code (10 atoms): 84 s on 8 vCPUs (Intel Xeon).", "HSE06 single point of a reference in our DFT code, 2 runs (2 to 4 atoms): 10 to 20 s each on 8 vCPUs (AMD EPYC).", "r²SCAN single point, with a search for lower states, in our DFT code, 5 runs (80 atoms): 29 to 156 s each on 8 vCPUs (AMD EPYC, Intel Xeon).", "r²SCAN single point of a reference in our DFT code, 2 runs (2 to 4 atoms): 3 to 9 s each on 8 vCPUs (AMD EPYC).", "G₀W₀ of the host in our DFT code (10 atoms): 11 s on 16 vCPUs (AMD EPYC).", "G₀W₀ of a doped supercell in our DFT code, 2 runs (80 atoms): 136 to 140 s each on 16 vCPUs (Intel Xeon)."]}